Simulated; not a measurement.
{"formula": "BaSnSiS4", "space_group": "P2_1/m", "property": "band gap under pressure", "method": {"name": "r²SCAN+rVV10, from cells of slightly less and more volume with the shape and atoms relaxed, at 0 K", "program": "dft", "known_error": "In our tests of r²SCAN on nine mostly stiff crystals without moments, the gap's dE/d ln V was on average 1.0 eV from the measured one and its dE/dP 7 meV per GPa, though a soft crystal's error per GPa can be many times that."}, "notes": ["The slopes leave out spin–orbit coupling, which can change them.", "The remaining notes are on the crystal's structure and ground state.", "The gap in r²SCAN+rVV10 is typically 20 to 30% too narrow, by our tests."], "caution": "Some of these results are doubtful; see the notes after them.", "values": {"gap_slope_with_pressure_meV_per_GPa": -334, "gap_slope_with_log_volume_eV": 6.34, "least_direct_gap_slope_with_log_volume_eV": 6.53, "hydrostatic_bulk_modulus_GPa": 19.0}, "structure": {"cell": {"a": 6.291, "b": 6.634, "c": 9.07, "beta": 112.49}, "sites": [["Ba", "2e", 0.1706, 0.25, 0.4129], ["Sn", "2e", 0.3008, 0.25, 1.0103], ["Si", "2e", 0.7104, 0.25, 0.7886], ["S", "2e", 0.9416, 0.25, 0.6711], ["S", "2e", 0.8967, 0.25, 0.0423], ["S", "4f", 0.5007, 0.0086, 0.2766]], "relaxed_in": "r²SCAN+rVV10", "starting_structure": "a calculated one from the Alexandria database"}, "ground_state": {"method": "r²SCAN+rVV10", "program": "dft", "energy_above_hull_meV_per_atom": 21, "band_gap_eV": 2.07, "band_gap_with_spin_orbit_eV": 2.04, "magnetic_order": "none"}, "notes_on_the_results": {"notes": ["With 2% less and more volume (steps of 0.02 in ln V), and the shape and atoms relaxed, the pressure changes by +0.43 and −0.33 GPa, which is a bulk modulus of 19.0 GPa. Each 1% of volume changes a by 1.01%, b by 0.21% and c by −0.43%, and the angles too.", "The r²SCAN+rVV10 gap changes by −126 meV when squeezed and by +127 meV when stretched, so dE/d ln V is 6.34 eV and dE/dP is −334.0 meV per GPa.", "The least direct gap changes by −134 meV when squeezed and by +127 meV when stretched, so its dE/d ln V is 6.53 eV and its dE/dP is −343.7 meV per GPa.", "In this method a strain lowers the structure's energy, so it is mechanically unstable, and these results are for it with its symmetry kept."]}, "run_times": {"this_property": ["r²SCAN+rVV10 relaxation in a fixed cell, 9 runs (14 atoms, 120 k-points): from 20 s to 32 s (both of those: 6 steps) on 16 vCPUs (AMD EPYC), summing to 3.9 min.", "r²SCAN+rVV10 single point with band energies, 3 runs (14 atoms, 24 k-points, bands at 52 k-points): 10 to 14 s each on 16 vCPUs (AMD EPYC), summing to 35 s.", "Together these used 72 vCPU-minutes."]}}